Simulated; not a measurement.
{"formula": "Ga2O3", "crystal": "β-Ga2O3", "space_group": "C2/m", "property": "how much a point defect lowers the lattice thermal conductivity", "of": {"defect": "Ir on Ga's site", "site": "4i (0.3412, 0, 0.1853)", "charge": 0, "unpaired_electrons": 0, "guest's_distance_from_that_site_in_r²SCAN_Å": 0.08, "masses_amu": {"Ir": 192.2, "Ga": 69.7}, "1e20_per_cm3_as_percent_of_the_atoms": 0.11}, "series": ["Defects on Ga's site in β-Ga2O3, at a charge of 0, as scatterers of heat", "Ir on Ga's site in β-Ga2O3, at each charge, as a scatterer of heat", "Ir on Ga's site in different crystals, at a charge of 0, as a scatterer of heat"], "method": {"programs": "VASP 6.6.1 for the forces, phono3py 4.13 for three-phonon scattering and the Boltzmann equation, FourPhonon 1.3 for four-phonon scattering, and our own scripts for the sum over the three lowest branches, isotope scattering (by Tamura's formula), relaxations, force constants and T-matrix", "steps": ["The defect's spin and starting structure were taken from a separate search of ours in VASP, among several structures. By that search's energies in r²SCAN, set against HSE06's band edges, this is its stable charge for Fermi levels from 2.43 to 4.2 eV above the valence-band top, in a gap of 4.2 eV.", "It was relaxed in r²SCAN in supercells of 90 and 160 sites, and from r²SCAN's structure in HSE06 and in PBEsol in 90, each at that method's own lattice constants. Its distances and stretching constants are given for the large supercell in r²SCAN, and for the small one in the other two.", "In each of those, force constants were calculated for the guest and its first neighbours, and for any far-moved or spin-bearing atoms and their neighbours, by moves of ±0.02 Å, with symmetry used for equivalent atoms. In r²SCAN's small supercell that was done for the nearest 16 atoms, out to about the second neighbours, and every method takes the outer ones' part from there. HSE06 and PBEsol take the change from the small supercell to the large one from r²SCAN. Further out, to about 9 Å, the change in the force constants comes from the defect's strain and the pure crystal's third-order constants.", "Each phonon's rate of scattering is the T-matrix's, which holds to all orders for one defect in an endless crystal (after Mingo and others, 2010). It's averaged over the defect's orientations, multiplied by the concentration, and added to the phonon's other rates. A rate that is given for a frequency is a weighted mean over the phonons within about 12% of it, each scaled to it as the fourth power (or within about 20% and as the square, for the pure crystal's). So near a sharp resonance it can be far from the rate at that very frequency. Mass and bonds interfere, so their separate parts don't add up to the whole. A resonance here is a frequency at which one scattering channel's phase shift rises through an odd multiple of π/2, where that channel scatters as strongly as it can. It may be sharp or very broad, and is counted only if the shift goes on by at least 0.1π before it falls back. The shifts are found with the crystal's spectrum smoothed over about 0.2% of its highest frequency, so a resonance that needs a sharper feature of that spectrum, such as a flat band's edge, isn't counted. In 200 tests on coarser grids of frequencies and wavevectors, 96% gave the same result within 3%. In the others the lowest resonance moved by up to 60%, or was found on only one grid.", "The pure crystal was relaxed in each method, at 0 K and with no thermal expansion. HSE06's was relaxed in r²SCAN with the hybrid's change in the forces and stress added, as found in a supercell of 90 atoms.", "Its harmonic force constants come from moving each atom by ±0.02 Å, in r²SCAN in a supercell of 160 atoms. HSE06's and PBEsol's are those, plus the method's own difference from r²SCAN in 90 atoms. Each supercell has one k-point, away from Γ, and a cutoff of 420 eV. The dipoles' long-range part has VASP's Born charges in PBEsol, and the electronic permittivity in r²SCAN from our DFT code. It's multiplied by 1.05 in HSE06 and 0.91 in PBEsol, as fitted to their distant force constants.", "Its third- and fourth-order constants were fitted to the forces in small, randomly shaken supercells, in r²SCAN and in PBEsol. HSE06 has no fit of its own. It takes r²SCAN's, with the third order multiplied by 0.99, the ratio of the two methods' cubic forces in one shaken supercell.", "The conductivity is the lattice's alone, with three-phonon, four-phonon and natural isotope scattering, and is a mean over directions unless one is named. Relaxation times were summed over a mesh of 2,990 wavevectors, except in the three lowest branches, which our own script summed over 6,000 distinct ones that crowd towards Γ. There the three- and four-phonon rates are interpolated, with the three-phonon ones near Γ calculated on meshes two and four times as fine. For longer waves than were calculated, both are taken to fall as the square of the frequency. What the full solution of the Boltzmann equation adds to the relaxation times' result was taken from a mesh of 126 wavevectors, and the tunnelling between branches was added."], "known_error": "This method missed our pass mark against measurements at 300 K. For 11 impurities that give few free carriers, r²SCAN's added thermal resistivity is typically off by a factor of 1.6, either way, where the mark was 1.5. The worst three are off by 2.5 to 3, and the conductivity itself typically by 22%. Of 21 pairs of their samples that differ clearly, 15 are in the right order. A twelfth impurity gave no result. No oxide is in that check. The change in the force constants is cut off beyond the nearest atoms, in every method alike. Against r²SCAN's own forces for a frozen sound wave, on ten dopants, that put the bonds' part of the scattering off by about 10% in the middle of the acoustic band, and by a typical factor of 1.5 (2.7 at worst) at the lowest frequencies tested, either way. Against published calculations of 12 defects, r²SCAN's added resistivity is within 40% for nine. For three shallow dopants it's about two to four times smaller than theirs, which we haven't explained."}, "results": {"r²SCAN": {"mean_conductivity_at_300_K_W_per_m_K": {"pure": 19.0, "1e17 per cm³": 19.0, "1e18 per cm³": 19.0, "1e19 per cm³": 18.8, "1e20 per cm³": 17.1, "1e21 per cm³": 10.8}, "defects_per_cm3_that_lower_it_by": {"a tenth": 9.7e+19, "half": "over 1e21"}, "with_1e20_defects_per_cm3": {"fall_at_300_K_percent": 10, "added_thermal_resistivity_at_300_K_m_K_per_kW": 6.0, "conductivity_at_300_K_with_part_of_the_scattering_W_per_m_K": {"the change of mass alone": 15.9, "the change of the bonds alone": 18.2}, "other_conductivities_W_per_m_K": {"along a, at 300 K": {"pure": 14.1, "with_defects": 12.8}, "along b, at 300 K": {"pure": 24.5, "with_defects": 21.7}, "across a and b, at 300 K": {"pure": 18.6, "with_defects": 16.7}, "at 200 K": {"pure": 32.5, "with_defects": 27.1}, "at 400 K": {"pure": 13.6, "with_defects": 12.6}, "at 600 K": {"pure": 8.71, "with_defects": 8.32}, "with boundaries that limit free paths to 20 nm, at 300 K": {"pure": 6.17, "with_defects": 5.75}, "with boundaries that limit free paths to 100 nm, at 300 K": {"pure": 10.2, "with_defects": 9.18}, "with boundaries that limit free paths to 1000 nm, at 300 K": {"pure": 15.0, "with_defects": 13.3}}, "below_which_half_of_the_heat_is_carried_by_relaxation_times_at_300_K": {"frequency_THz": {"pure": 2.3}, "free_path_nm": {"pure": 79}}, "mean_scattering_rates_of_phonons_at_300_K_per_ns": {"1 THz": {"by_the_defects": 0.37, "by_their_mass_alone": 0.3, "by_their_bonds_alone": 0.1, "in_the_pure_crystal": 16}, "1.5 THz": {"by_the_defects": 1.9, "by_their_mass_alone": 2.0, "by_their_bonds_alone": 0.48, "in_the_pure_crystal": 36}, "2 THz": {"by_the_defects": 6.5, "by_their_mass_alone": 12, "by_their_bonds_alone": 1.7, "in_the_pure_crystal": 63}, "3 THz": {"by_the_defects": 20, "by_their_mass_alone": 91, "by_their_bonds_alone": 7.0, "in_the_pure_crystal": 130}, "4 THz": {"by_the_defects": 31, "by_their_mass_alone": 53, "by_their_bonds_alone": 24, "in_the_pure_crystal": 210}, "6 THz": {"by_the_defects": 37, "by_their_mass_alone": 27, "by_their_bonds_alone": 47, "in_the_pure_crystal": 320}}}, "lowest_resonance": "none up to 7.8 THz, below which over 90% of the pure crystal's heat is carried", "the_guest's_neighbours": [{"to": "4 O", "distance_Å": 2.05, "stretching_constant_eV_per_Å2": 11.5}, {"to": "2 O", "distance_Å": 2.08, "stretching_constant_eV_per_Å2": 9.0}], "Ga's_neighbours_in_the_pure_crystal": [{"to": "3 O", "distance_Å": 1.95, "stretching_constant_eV_per_Å2": 6.1}, {"to": "1 O", "distance_Å": 2.01, "stretching_constant_eV_per_Å2": 3.3}, {"to": "2 O", "distance_Å": 2.08, "stretching_constant_eV_per_Å2": 1.2}], "principal_stiffnesses_against_moving_that_atom_alone_eV_per_Å2": {"Ir": [33.1, 41.5, 43.6], "Ga in the pure crystal": [13.7, 18.4, 19.8]}}, "HSE06": {"mean_conductivity_at_300_K_W_per_m_K": {"pure": 16.4, "1e17 per cm³": 16.4, "1e18 per cm³": 16.4, "1e19 per cm³": 16.3, "1e20 per cm³": 15.1, "1e21 per cm³": 10.1}, "defects_per_cm3_that_lower_it_by": {"a tenth": 1.3e+20, "half": "over 1e21"}, "with_1e20_defects_per_cm3": {"fall_at_300_K_percent": 8.1, "added_thermal_resistivity_at_300_K_m_K_per_kW": 5.4, "conductivity_at_300_K_with_part_of_the_scattering_W_per_m_K": {"the change of mass alone": 14.0, "the change of the bonds alone": 15.8}, "other_conductivities_W_per_m_K": {"along a, at 300 K": {"pure": 12.1, "with_defects": 11.2}, "along b, at 300 K": {"pure": 20.9, "with_defects": 19.1}, "across a and b, at 300 K": {"pure": 16.3, "with_defects": 15.0}, "at 200 K": {"pure": 27.7, "with_defects": 24.0}, "at 400 K": {"pure": 11.8, "with_defects": 11.1}, "at 600 K": {"pure": 7.61, "with_defects": 7.35}, "with boundaries that limit free paths to 20 nm, at 300 K": {"pure": 5.65, "with_defects": 5.35}, "with boundaries that limit free paths to 100 nm, at 300 K": {"pure": 9.04, "with_defects": 8.34}, "with boundaries that limit free paths to 1000 nm, at 300 K": {"pure": 13.1, "with_defects": 11.9}}, "below_which_half_of_the_heat_is_carried_by_relaxation_times_at_300_K": {"frequency_THz": {"pure": 2.2}, "free_path_nm": {"pure": 74}}, "mean_scattering_rates_of_phonons_at_300_K_per_ns": {"1 THz": {"by_the_defects": 0.36, "by_their_mass_alone": 0.29, "by_their_bonds_alone": 0.12, "in_the_pure_crystal": 21}, "1.5 THz": {"by_the_defects": 1.8, "by_their_mass_alone": 2.0, "by_their_bonds_alone": 0.55, "in_the_pure_crystal": 47}, "2 THz": {"by_the_defects": 5.8, "by_their_mass_alone": 12, "by_their_bonds_alone": 2.0, "in_the_pure_crystal": 82}, "3 THz": {"by_the_defects": 17, "by_their_mass_alone": 97, "by_their_bonds_alone": 6.3, "in_the_pure_crystal": 160}, "4 THz": {"by_the_defects": 29, "by_their_mass_alone": 55, "by_their_bonds_alone": 27, "in_the_pure_crystal": 280}, "6 THz": {"by_the_defects": 31, "by_their_mass_alone": 28, "by_their_bonds_alone": 49, "in_the_pure_crystal": 380}}}, "lowest_resonance": "none up to 7.9 THz, below which over 90% of the pure crystal's heat is carried", "the_guest's_neighbours": [{"to": "4 O", "distance_Å": 2.04, "stretching_constant_eV_per_Å2": 12.0}, {"to": "2 O", "distance_Å": 2.07, "stretching_constant_eV_per_Å2": 9.6}], "Ga's_neighbours_in_the_pure_crystal": [{"to": "2 O", "distance_Å": 1.94, "stretching_constant_eV_per_Å2": 5.8}, {"to": "1 O", "distance_Å": 1.94, "stretching_constant_eV_per_Å2": 5.4}, {"to": "1 O", "distance_Å": 2.01, "stretching_constant_eV_per_Å2": 3.1}, {"to": "2 O", "distance_Å": 2.08, "stretching_constant_eV_per_Å2": 0.8}], "principal_stiffnesses_against_moving_that_atom_alone_eV_per_Å2": {"Ir": [35.1, 43.1, 45.5], "Ga in the pure crystal": [13.3, 17.4, 19.4]}}, "PBEsol": {"mean_conductivity_at_300_K_W_per_m_K": {"pure": 17.2, "1e17 per cm³": 17.2, "1e18 per cm³": 17.2, "1e19 per cm³": 17.0, "1e20 per cm³": 15.6, "1e21 per cm³": 10.0}, "defects_per_cm3_that_lower_it_by": {"a tenth": 1.1e+20, "half": "over 1e21"}, "with_1e20_defects_per_cm3": {"fall_at_300_K_percent": 9.3, "added_thermal_resistivity_at_300_K_m_K_per_kW": 6.0, "conductivity_at_300_K_with_part_of_the_scattering_W_per_m_K": {"the change of mass alone": 14.5, "the change of the bonds alone": 16.4}, "other_conductivities_W_per_m_K": {"along a, at 300 K": {"pure": 12.5, "with_defects": 11.4}, "along b, at 300 K": {"pure": 22.4, "with_defects": 20.1}, "across a and b, at 300 K": {"pure": 16.8, "with_defects": 15.3}, "at 200 K": {"pure": 29.1, "with_defects": 24.7}, "at 400 K": {"pure": 12.3, "with_defects": 11.5}, "at 600 K": {"pure": 7.93, "with_defects": 7.61}, "with boundaries that limit free paths to 20 nm, at 300 K": {"pure": 5.83, "with_defects": 5.46}, "with boundaries that limit free paths to 100 nm, at 300 K": {"pure": 9.48, "with_defects": 8.63}, "with boundaries that limit free paths to 1000 nm, at 300 K": {"pure": 13.8, "with_defects": 12.3}}, "below_which_half_of_the_heat_is_carried_by_relaxation_times_at_300_K": {"frequency_THz": {"pure": 2.2}, "free_path_nm": {"pure": 72}}, "mean_scattering_rates_of_phonons_at_300_K_per_ns": {"1 THz": {"by_the_defects": 0.43, "by_their_mass_alone": 0.35, "by_their_bonds_alone": 0.13, "in_the_pure_crystal": 18}, "1.5 THz": {"by_the_defects": 2.2, "by_their_mass_alone": 2.5, "by_their_bonds_alone": 0.59, "in_the_pure_crystal": 40}, "2 THz": {"by_the_defects": 7.5, "by_their_mass_alone": 16, "by_their_bonds_alone": 2.2, "in_the_pure_crystal": 70}, "3 THz": {"by_the_defects": 20, "by_their_mass_alone": 80, "by_their_bonds_alone": 11, "in_the_pure_crystal": 140}, "4 THz": {"by_the_defects": 28, "by_their_mass_alone": 48, "by_their_bonds_alone": 27, "in_the_pure_crystal": 230}, "6 THz": {"by_the_defects": 33, "by_their_mass_alone": 23, "by_their_bonds_alone": 51, "in_the_pure_crystal": 350}}}, "lowest_resonance": "none up to 7.5 THz, below which over 90% of the pure crystal's heat is carried", "the_guest's_neighbours": [{"to": "4 O", "distance_Å": 2.04, "stretching_constant_eV_per_Å2": 11.9}, {"to": "2 O", "distance_Å": 2.06, "stretching_constant_eV_per_Å2": 9.7}], "Ga's_neighbours_in_the_pure_crystal": [{"to": "3 O", "distance_Å": 1.95, "stretching_constant_eV_per_Å2": 5.7}, {"to": "1 O", "distance_Å": 2.02, "stretching_constant_eV_per_Å2": 3.2}, {"to": "2 O", "distance_Å": 2.08, "stretching_constant_eV_per_Å2": 1.2}], "principal_stiffnesses_against_moving_that_atom_alone_eV_per_Å2": {"Ir": [34.2, 42.7, 45.3], "Ga in the pure crystal": [12.6, 16.7, 18.4]}}}, "agreement": "At 300 K, 1e20 of these defects per cm³ lower the mean conductivity by 10% in r²SCAN, 8.1% in HSE06 and 9.3% in PBEsol. So the methods agree closely on the added resistivity, whose largest value is 1.11 times the smallest. Beside that of the Ga that it replaces, the guest's mean stiffness is 128% higher in r²SCAN, 147% higher in HSE06 and 156% higher in PBEsol. In every method the change of mass alone scatters more than that of the bonds. None of them has a resonance in the range that was searched.", "structure": {"host": {"cell_in_Å": {"r²SCAN": {"a": 12.276, "b": 3.047, "c": 5.822, "β": 103.8}, "HSE06": {"a": 12.285, "b": 3.042, "c": 5.807, "β": 103.736}, "PBEsol": {"a": 12.273, "b": 3.049, "c": 5.811, "β": 103.733}}, "sites_in_r²SCAN": [["Ga", "4i", 0.0907, 0.0, 0.295], ["Ga", "4i", 0.3412, 0.0, 0.1853], ["O", "4i", 0.1647, 0.0, 0.6094], ["O", "4i", 0.1733, 0.0, 0.0629], ["O", "4i", 0.4963, 0.0, 0.7561]], "starting_structure": "a measured one from the Crystallography Open Database"}, "the_guest's_place_in_r²SCAN_as_fractions_of_the_cell": [0.339, 0.0, 0.171], "nearby_atoms_in_r²SCAN_in_Å_from_the_guest_with_x_along_a_and_y_in_the_plane_of_a_and_b": [["Ir", 0.0, 0.0, 0.0], ["O", -1.94, 0.0, -0.65], ["O", 1.99, 0.0, 0.5], ["O", -0.37, -1.59, 1.25], ["O", -0.37, 1.59, 1.25], ["O", 0.16, -1.59, -1.34], ["O", 0.16, 1.59, -1.34], ["Ga", 0.01, 3.08, 0.08], ["Ga", 0.01, -3.08, 0.08], ["Ga", -1.74, -1.54, -2.04], ["Ga", -1.74, 1.54, -2.04], ["Ga", -3.23, 0.0, 0.71], ["Ga", 0.13, -1.52, 3.01], ["Ga", 0.13, 1.53, 3.01], ["Ga", 2.94, -1.54, 0.72], ["Ga", 2.94, 1.54, 0.72], ["O", 2.49, 0.0, -2.31]]}, "notes": {"on all the methods": ["These values are for this defect alone, spread at random, with no clusters or precipitates. The higher concentrations may be far more than the crystal can dissolve.", "Spin–orbit coupling is left out.", "In r²SCAN, the added resistivity at 1e20 per cm³ changes by 3.2% without the finest mesh of wavevectors, by relaxation times, and by 1.8% if the second neighbours' own force constants come from the strain alone.", "One of the pure crystal's shear moduli can be found from its long waves in two ways, which elasticity requires to agree. As speeds of sound, they differ by 8% in r²SCAN, probably from errors in the supercell's most distant force constants. ", "The pure crystal's own force constants and scattering rates were calculated once beforehand, in 1,291 core-hours, which the runs below leave out."]}, "run_times": ["r²SCAN relaxation in VASP (90 atoms): 1,005 s on 16 vCPUs (AMD EPYC).", "r²SCAN force constants in VASP, 5 runs (90 atoms): 1,758 to 3,304 s each on 16 vCPUs (AMD EPYC, Intel Xeon).", "the change in the force constants, and the supercell's stability, 4 runs: 1 to 2 s each on 4 vCPUs (AMD EPYC, Intel Xeon).", "r²SCAN relaxation in VASP (160 atoms): 1,318 s on 32 vCPUs (AMD EPYC).", "r²SCAN force constants in VASP, 5 runs (160 atoms): 2,123 to 3,544 s each on 32 vCPUs (AMD EPYC, Intel Xeon).", "the T-matrix, and the Boltzmann equation in phono3py, 3 runs: 111 to 376 s each on 16 vCPUs (AMD EPYC, Intel Xeon).", "the scattering's phase shifts, for any resonances, 3 runs: 68 to 75 s each on 16 vCPUs (AMD EPYC, Intel Xeon).", "HSE06 relaxation in VASP (90 atoms): 1,817 s on 32 vCPUs (AMD EPYC).", "HSE06 force constants in VASP, 5 runs (90 atoms): 3,016 to 4,072 s each on 32 vCPUs (AMD EPYC, Intel Xeon).", "PBEsol relaxation in VASP (90 atoms): 477 s on 16 vCPUs (AMD EPYC).", "PBEsol force constants in VASP (90 atoms): 2,267 s on 16 vCPUs (Intel Xeon)."]}